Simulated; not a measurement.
{"subject": "Diffusion of Sb in place of Si, with one Si vacancy, along the coincidence interface of tetragonal MoSi2(110) with β-Si3N4(0001)", "series": ["Vacancies, alone or with a guest, diffusing along the coincidence interface of tetragonal MoSi2(110) with β-Si3N4(0001), in which the moving element changes", "Diffusion of Sb in place of Si, with one Si vacancy, along interfaces of MoSi2 (C11b), in which the liner or cap changes"], "method": "Plane-wave PAW r²SCAN, at a cutoff of 510 eV, with no spin–orbit coupling, zero-point energy, tunnelling or entropy. The periodic cell has 110 sites and one defect, 7.8 Å from its images. Its size is fixed, as are the atoms at its second interface, 13.6 Å away through the MoSi2 and 12.1 Å on the other side. The perfect crystal's cell has 81 sites, and meshes that are about as dense. The perfect crystal's lowest form was also relaxed in r²SCAN in a cell of 432 sites. That changes its lowest energy by -0.36 eV in r²SCAN, -0.29 eV in PBEsol and -0.30 eV in RPBE, and the segregation energies count from there. The perfect crystal's barriers are still the smaller cell's. A learned potential proposed the defect's forms and the hops between them, some of several atoms at once, from 4.5 Å into the MoSi2, where heights are negative, to 1.0 Å beyond the interface. Any Si site of the Si3N4 in that zone counted as the wire's do. The guest wasn't tried on the other sites of the Si3N4 or inside that, where it may lie lower. An optimiser of ours then relaxed on r²SCAN's forces the forms that might be lowest, and the forms and saddles of the lowest routes, aiming at 0.03 eV/Å, on 6 k-points and with a Gaussian smearing of 0.25 eV. Those runs had no spin. It passed by those of the host's hops that the potential, corrected by the case's DFT results, put about 0.3 eV or more under their route's top. For some lesser hop it found only a path that stays under the route's top, and no saddle. Hops in which atoms pass from site to site in a ring round the cell, or that take an antisite about half its width from the rest of the defect, were left out. Each relaxed hop was traced from end to end, in steps that move no atom by more than about 1 Å, so a short one may have no points but its ends and its top. No frequencies were calculated. Each energy is a single point on 42 k-points, with a search for lower electronic states, extrapolated from a smearing of 0.15 eV. There the program solves a few k-points and interpolates to the rest, and the search's trials take a coarser mesh. The other methods are such single points on r²SCAN's deciding structures, on 42 k-points, scaled to their own volume of MoSi2: PBEsol (480 eV, lengths × 0.9978) and RPBE (480 eV, lengths × 1.0101). Lengths, charges and moments are r²SCAN's. A route is a chain of hops that carries Sb on without end, at least partly along the named direction, and its migration barrier is its highest point over that defect's lowest form. A guest and its vacancy or extra atom travel together, within about half the cell's width, so routes on which they part are left out. Of the host's atoms only Si was sent from site to site, so forms and routes with antisites weren't sought, though any that turned up count. They could raise or lower the barrier. Each migration barrier counts from the lowest state in its own cell, so where the interface binds the mover it can have a higher one than the crystal and still carry more.", "known_errors": "In random cases without a gap, a second search, twice as hard and on another potential, changed the easiest direction's value by 0.03 eV on average (2% of the mean value), and by over 0.1 eV in 4 of 32, and the other direction's by 0.02 eV on average (1% of the mean value), and by over 0.1 eV in 3 of 32. In tests, mostly of metals' grain boundaries, a new search in a cell of about twice the area changed the easiest direction's value by 0.15 eV on average (8% of the mean value), and by over 0.1 eV in 7 of 12, and the other direction's by 0.13 eV on average (6% of the mean value), and by over 0.1 eV in 3 of 11. One ordered boundary or interface at 0 K isn't a real one, which is more disordered and has many routes. In MoSi2 and WSi2 a defect's energy can converge slowly with the cell's size. So a weak binding's sign may differ at a lower coverage. ", "lab_check": "This sort missed its lab check, of activation energies along wires' interfaces. Differences between liners or caps were off by 0.39 eV, or 128% of their measured size. Real liners and caps are often amorphous, and ours are crystals.", "clean_interface": {"method": "r²SCAN", "surface_cells_of_wire_and_partner": [3, 1], "angle_between_their_shortest_lattice_vectors_deg": 29.9, "wire_strain_percent": 0, "partner_principal_strains_percent": [3.1, 2.8], "wire_thickness_A": 13.6, "partner_thickness_A": 12.1, "wire_atoms_in_a_full_layer": 9, "wire_atoms_added_at_the_interface": 0, "wires_outer_layers": [{"atoms": 9, "spacing_from_the_partners_first_layer_A": 2.05}], "pairs_across_the_interface": {"Mo-N": {"shortest_A": 2.8}, "Mo-Si": {"shortest_A": 2.46, "within_3.18_A": {"pairs_per_nm2": 5.6, "mean_A": 2.51}}, "Si-N": {"shortest_A": 1.77, "within_2.18_A": {"pairs_per_nm2": 7.5, "mean_A": 1.89}}, "Si-Si": {"shortest_A": 2.51, "within_2.66_A": {"pairs_per_nm2": 7.5, "mean_A": 2.57}}}, "work_of_parting_one_layer_within_the_wire_J_m2": 3.57, "found_by": "learned potentials' searches over translations and the number of the wire's formula units, with the lowest forms relaxed in r²SCAN. The orientation and termination were chosen, and the interface was kept sharp."}, "doubts": ["Some of these results are doubtful; see the notes after them."], "in_the_perfect_crystal": [{"defect": "Sb in place of Si, with one Si vacancy", "searched": {"PET-MAD": {"starts": 42, "forms": 11, "paths": 18}, "r²SCAN": {"forms": 3, "paths": 2}}, "forms": [{"form": "A", "Sb": {"neighbours_A": {"Mo": [2.64, 2.64, 2.64, 2.64, 2.77], "Si": [2.78, 2.78, 2.78, 2.78, 3.22, 3.22, 3.22, 3.22]}, "next_atom_beyond_those_A": 3.99, "Voronoi_volume_A3": 16.2, "from_the_nearest_Si_site_A": 0.15, "Bader_charge_e": -0.09}, "emptiest_Si_site_before_it_was_emptied": {"neighbours_A": {"Si": [2.58, 2.63, 2.63, 2.63, 2.63, 3.2, 3.2, 3.2, 3.2], "Mo": [2.6, 2.6, 2.6, 2.6, 2.62]}, "next_atom_beyond_those_A": 4.11, "Voronoi_volume_A3": 13.4}, "nearest_atom_to_that_site_now_A": 2.42, "Sb_to_that_A": 2.42, "over_the_lowest_form_eV": {"r²SCAN": 0.0}}, {"form": "B", "Sb": {"neighbours_A": {"Mo": [2.6, 2.62, 2.72, 2.72, 2.86], "Si": [2.67, 2.67, 2.76, 2.82, 3.02, 3.02, 3.36, 3.36]}, "next_atom_beyond_those_A": 4.0, "Voronoi_volume_A3": 16.2, "from_the_nearest_Si_site_A": 0.24, "Bader_charge_e": -0.0}, "emptiest_Si_site_before_it_was_emptied": {"neighbours_A": {"Si": [2.58, 2.63, 2.63, 2.63, 2.63, 3.2, 3.2, 3.2, 3.2], "Mo": [2.6, 2.6, 2.6, 2.6, 2.62]}, "next_atom_beyond_those_A": 4.11, "Voronoi_volume_A3": 13.4}, "nearest_atom_to_that_site_now_A": 2.38, "Sb_to_that_A": 2.38, "over_the_lowest_form_eV": {"r²SCAN": 0.11}}, {"form": "C", "Sb": {"neighbours_A": {"Mo": [2.65, 2.66, 2.66, 2.7, 2.7], "Si": [2.68, 2.68, 2.7, 2.74, 2.74, 3.22, 3.22, 3.33]}, "next_atom_beyond_those_A": 4.02, "Voronoi_volume_A3": 14.7, "from_the_nearest_Si_site_A": 0.07, "Bader_charge_e": -0.09}, "emptiest_Si_site_before_it_was_emptied": {"neighbours_A": {"Si": [2.58, 2.63, 2.63, 2.63, 2.63, 3.2, 3.2, 3.2, 3.2], "Mo": [2.6, 2.6, 2.6, 2.6, 2.62]}, "next_atom_beyond_those_A": 4.11, "Voronoi_volume_A3": 13.4}, "nearest_atom_to_that_site_now_A": 2.47, "Sb_to_that_A": 3.14, "over_the_lowest_form_eV": {"r²SCAN": 0.6}}], "main_hops": [{"hop": 1, "between_forms": ["B", "B"], "atoms_that_move_A": [["Sb", 2.14]], "Sb_at_the_top": {"neighbours_A": {"Mo": [2.47, 2.47], "Si": [2.72, 2.72, 2.72, 2.72]}, "next_atom_beyond_those_A": 3.22, "Voronoi_volume_A3": 17.8, "Bader_charge_e": 0.09}, "top_over_its_two_ends_eV": {"r²SCAN": [0.73, 0.73]}, "top_over_the_lowest_form_eV": {"r²SCAN": 0.84}}, {"hop": 2, "between_forms": ["B", "C"], "atoms_that_move_A": [["Si", 2.46]], "Si_at_the_top": {"neighbours_A": {"Si": [2.35, 2.46], "Mo": [2.38, 2.46, 2.67], "Sb": [2.8]}, "next_atom_beyond_those_A": 3.03, "Voronoi_volume_A3": 16.4, "Bader_charge_e": -0.01}, "top_over_its_two_ends_eV": {"r²SCAN": [0.85, 0.37]}, "top_over_the_lowest_form_eV": {"r²SCAN": 0.97}}], "lowest_route_in_any_direction": {"hops_in_a_repeat": 10, "repeat_A": 4.53, "highest_hop": 2, "migration_barrier_eV": {"r²SCAN": 0.97, "PBEsol": 0.97, "RPBE": 0.89}}}], "at_the_interface": [{"defect": "Sb in place of Si, with one Si vacancy", "searched": {"PET-MAD": {"starts": 164, "forms": 163, "paths": 675}, "r²SCAN": {"forms": 49, "paths": 24, "further_tops_looked_at": 45}}, "forms": [{"form": "A", "Sb": {"height_A": -0.98, "neighbours_A": {"Si": [2.68, 2.69, 2.69, 2.81], "Mo": [2.78, 2.81, 2.84, 2.87]}, "next_atom_beyond_those_A": 3.3, "Voronoi_volume_A3": 18.2, "from_the_nearest_Si_site_A": 0.3, "Bader_charge_e": -0.2}, "emptiest_Si_site_before_it_was_emptied": {"height_A": -1.03, "neighbours_A": {"N": [2.1], "Mo": [2.5, 2.61, 2.69, 2.7], "Si": [2.58, 2.61, 2.66, 2.69, 2.75]}, "next_atom_beyond_those_A": 2.96, "Voronoi_volume_A3": 13.2}, "nearest_atom_to_that_site_now_A": 2.15, "Sb_to_that_A": 4.43, "over_the_lowest_form_eV": {"r²SCAN": 0.0}}, {"form": "B", "Sb": {"height_A": -1.05, "neighbours_A": {"Si": [2.64, 2.72, 2.78, 2.81], "Mo": [2.69, 2.73, 2.74, 2.81]}, "next_atom_beyond_those_A": 3.15, "Voronoi_volume_A3": 17.8, "from_the_nearest_Si_site_A": 0.23, "Bader_charge_e": -0.04}, "emptiest_Si_site_before_it_was_emptied": {"height_A": -1.03, "neighbours_A": {"N": [2.1], "Mo": [2.5, 2.61, 2.69, 2.7], "Si": [2.58, 2.61, 2.66, 2.69, 2.75]}, "next_atom_beyond_those_A": 2.96, "Voronoi_volume_A3": 13.2}, "nearest_atom_to_that_site_now_A": 2.18, "Sb_to_that_A": 4.43, "over_the_lowest_form_eV": {"r²SCAN": 0.39}}, {"form": "C", "Sb": {"height_A": -0.71, "neighbours_A": {"N": [2.04]}, "next_atom_beyond_those_A": 2.65, "Voronoi_volume_A3": 17.2, "from_the_nearest_Si_site_A": 0.13, "Bader_charge_e": 0.38}, "emptiest_Si_site_before_it_was_emptied": {"height_A": -1.24, "neighbours_A": {"Si": [2.48, 2.53, 2.54, 2.77, 2.98], "Mo": [2.54, 2.55, 2.58, 2.73]}, "next_atom_beyond_those_A": 3.16, "Voronoi_volume_A3": 15.1}, "nearest_atom_to_that_site_now_A": 2.34, "Sb_to_that_A": 2.52, "over_the_lowest_form_eV": {"r²SCAN": 0.67}}, {"form": "D", "Sb": {"height_A": -0.7, "neighbours_A": {"N": [2.11], "Mo": [2.5, 2.59], "Si": [2.73]}, "next_atom_beyond_those_A": 2.9, "Voronoi_volume_A3": 18.2, "from_the_nearest_Si_site_A": 0.46, "Bader_charge_e": 0.55}, "emptiest_Si_site_before_it_was_emptied": {"height_A": -1.24, "neighbours_A": {"Si": [2.48, 2.53, 2.54, 2.77, 2.98], "Mo": [2.54, 2.55, 2.58, 2.73]}, "next_atom_beyond_those_A": 3.16, "Voronoi_volume_A3": 15.1}, "nearest_atom_to_that_site_now_A": 1.84, "Sb_to_that_A": 2.03, "over_the_lowest_form_eV": {"r²SCAN": 0.94}}, {"form": "E", "Sb": {"height_A": -0.78, "neighbours_A": {"N": [2.06]}, "next_atom_beyond_those_A": 2.6, "Voronoi_volume_A3": 16.3, "from_the_nearest_Si_site_A": 0.17, "Bader_charge_e": 0.4}, "emptiest_Si_site_before_it_was_emptied": {"height_A": -1.03, "neighbours_A": {"N": [2.1], "Mo": [2.5, 2.61, 2.69, 2.7], "Si": [2.58, 2.61, 2.66, 2.69, 2.75]}, "next_atom_beyond_those_A": 2.96, "Voronoi_volume_A3": 13.2}, "nearest_atom_to_that_site_now_A": 2.18, "Sb_to_that_A": 3.14, "over_the_lowest_form_eV": {"r²SCAN": 1.07}}], "main_hops": [{"hop": 1, "between_forms": ["C", "B"], "atoms_that_move_A": [["Si", 2.8], ["Sb", 2.62]], "Sb_at_the_top": {"height_A": -0.61, "neighbours_A": {"N": [2.11]}, "next_atom_beyond_those_A": 2.58, "Voronoi_volume_A3": 17.5, "Bader_charge_e": 0.63}, "top_over_its_two_ends_eV": {"r²SCAN": [1.26, 1.54]}, "top_over_the_lowest_form_eV": {"r²SCAN": 1.93}}, {"hop": 2, "between_forms": ["one that isn't listed", "one that isn't listed"], "atoms_that_move_A": [["Si", 3.29]], "Si_at_the_top": {"height_A": -1.57, "neighbours_A": {"Si": [2.29, 2.46, 2.59], "Mo": [2.39, 2.4, 2.64], "N": [2.73]}, "next_atom_beyond_those_A": 3.11, "Voronoi_volume_A3": 14.9, "Bader_charge_e": 0.0, "moment_muB": 0.02}, "top_over_the_lowest_form_eV": {"r²SCAN": 2.01}}, {"hop": 3, "between_forms": ["D", "E"], "atoms_that_move_A": [["Si", 2.71], ["Si", 1.71]], "Si_at_the_top": {"height_A": -1.16, "neighbours_A": {"Mo": [2.3, 2.42, 2.47], "Si": [2.38]}, "next_atom_beyond_those_A": 2.82, "Voronoi_volume_A3": 16.0, "Bader_charge_e": 0.12}, "top_over_its_two_ends_eV": {"r²SCAN": [1.2, 1.07]}, "top_over_the_lowest_form_eV": {"r²SCAN": 2.14}}], "lowest_route_along_[-111]": {"hops_in_a_repeat": 22, "repeat_A": {"[-111]": 6.79, "the normal to [-111]": 3.92}, "highest_hop": 3, "migration_barrier_eV": {"r²SCAN": 2.14, "PBEsol": 1.69, "RPBE": 1.84}}, "lowest_route_along_the_normal_to_[-111]": {"hops_in_a_repeat": 22, "repeat_A": {"[-111]": 6.79, "the normal to [-111]": 3.92}, "highest_hop": 3, "migration_barrier_eV": {"r²SCAN": 2.14, "PBEsol": 1.69, "RPBE": 1.84}}}], "result": {"in the perfect crystal": {"migration_barrier_eV": {"r²SCAN": 0.97, "PBEsol": 0.97, "RPBE": 0.89}}, "along [-111]": {"migration_barrier_eV": {"r²SCAN": 2.14, "PBEsol": 1.69, "RPBE": 1.84}}, "along the normal to [-111]": {"migration_barrier_eV": {"r²SCAN": 2.14, "PBEsol": 1.69, "RPBE": 1.84}}, "segregation_energy_eV_negative_if_bound": {"r²SCAN": -1.11, "PBEsol": -0.6, "RPBE": -0.89}, "easiest_top_over_the_lowest_state_in_the_perfect_crystal_eV": {"r²SCAN": 1.03, "PBEsol": 1.09, "RPBE": 0.95}, "easiest_direction_less_the_perfect_crystal_eV": {"r²SCAN": 1.18, "PBEsol": 0.71, "RPBE": 0.95}, "agreement": "The methods agree on the sign. In r²SCAN, PBEsol and RPBE the migration barrier is higher along the interface. They span 0.47 eV, or 40% of the largest.", "with_the_segregation_energy_counted": {"about": "That difference plus the segregation energy is the change in the activation energy of the flux that this defect carries, while it's dilute and in equilibrium with the perfect crystal. A strongly bound one soon fills its sites, and then gains less. Another defect may carry more.", "easiest_direction_less_the_perfect_crystal_eV": {"r²SCAN": 0.07, "PBEsol": 0.11, "RPBE": 0.06}, "agreement": "The methods agree on the sign. In r²SCAN, PBEsol and RPBE that flux has a higher activation energy along the interface. They span 0.05 eV, or 45% of the largest."}, "log10_rates": {"about": "The common logarithm of (kT/h) exp(−E/kT), per second, with that migration barrier as E. The prefactor is assumed, and entropies and correlation are left out, so it may be off by a few powers of ten. It's for a defect that is already there.", "at_100_C": {"easiest direction": {"r²SCAN": -16.0, "PBEsol": -9.9, "RPBE": -12.0, "spread": 6.1}, "perfect crystal": {"r²SCAN": -0.2, "PBEsol": -0.2, "RPBE": 0.9, "spread": 1.1}}, "at_400_C": {"easiest direction": {"r²SCAN": -2.9, "PBEsol": 0.5, "RPBE": -0.6, "spread": 3.4}, "perfect crystal": {"r²SCAN": 5.9, "PBEsol": 5.9, "RPBE": 6.5, "spread": 0.6}}}}, "structures": {"of": "Sb in place of Si, with one Si vacancy, at the interface, relaxed in r²SCAN", "cell_A": [[6.7653, 3.9183, 0.0], [-6.7868, 3.9183, 0.0], [-1.0811, -1.0037, 25.6823]], "interface_at_z_A": 12.84, "symbols": "Mo Mo Mo N N N N N N N N Si Si Si Si Si Si Si Si Si Si Si Si Mo Mo Mo Mo Mo Mo Mo Mo Mo Mo Mo Mo Mo Mo Mo N N N N N N N N N N N N N N N N N N N N N N N N Si Si Si Si Si Si Si Si Si Si Si Si Si Si Si Si Si Si Si Si Si Si Si Si Si Si Si Si Si Si Si Si Si Si Si Si Si Si Si Si Si Si Si Si Si Si Sb", "lowest_form_A": [[5.3, 3.44, 0.5], [-3.77, 3.5, 0.37], [0.75, 3.45, 0.59], [2.17, 3.88, 22.61], [-4.62, 2.76, 22.4], [-0.24, 2.46, 22.42], [4.63, 2.5, 22.41], [-2.33, 3.89, 23.9], [-2.3, 1.15, 23.78], [0.05, 5.4, 23.95], [2.05, 1.28, 23.81], [0.76, 0.9, 0.51], [-2.58, 1.0, 25.52], [-1.41, 4.76, 0.24], [1.74, 1.27, 25.55], [3.09, 4.74, 0.55], [0.94, 5.97, 0.06], [1.09, 5.27, 22.54], [1.5, 2.25, 22.48], [3.91, 4.12, 22.48], [-1.15, 2.48, 23.9], [-1.73, 5.63, 23.9], [-4.08, 3.58, 23.82], [-0.35, 5.39, 2.67], [-2.6, 1.48, 2.7], [1.92, 1.46, 2.7], [0.8, 3.4, 4.92], [5.32, 3.41, 4.9], [-3.71, 3.41, 4.9], [1.97, 1.42, 7.12], [-0.3, 5.34, 7.1], [-2.56, 1.43, 7.13], [-3.68, 3.37, 9.41], [0.82, 3.38, 9.3], [5.4, 3.34, 9.3], [-2.59, 1.15, 11.58], [1.91, 1.56, 11.53], [0.01, 5.28, 11.51], [2.06, 3.93, 13.95], [-4.85, 2.79, 13.99], [-0.29, 2.45, 13.97], [4.53, 2.64, 14.04], [-2.44, 3.92, 15.16], [-2.44, 1.13, 15.39], [-0.02, 5.3, 15.39], [1.92, 1.4, 15.36], [2.1, 3.91, 16.75], [-4.69, 2.86, 16.75], [-0.37, 2.47, 16.75], [-2.2, 6.41, 16.78], [-2.4, 3.9, 18.15], [-2.37, 1.03, 18.2], [0.08, 5.34, 18.21], [1.89, 1.4, 18.18], [2.14, 3.89, 19.65], [-4.66, 2.84, 19.59], [-0.34, 2.45, 19.6], [4.64, 2.46, 19.62], [-2.36, 3.88, 21.08], [-2.34, 1.03, 21.03], [0.11, 5.31, 21.08], [1.95, 1.39, 21.03], [-4.86, 2.79, 2.62], [-0.36, 0.16, 2.63], [-0.36, 2.76, 2.68], [-2.62, 4.08, 2.54], [4.17, 2.76, 2.63], [1.92, 4.08, 2.68], [3.07, 4.72, 4.88], [0.79, 6.01, 4.87], [0.82, 0.8, 4.86], [-1.45, 2.1, 4.91], [-1.45, 4.72, 4.85], [3.07, 2.1, 4.89], [4.22, 2.74, 7.12], [1.95, 4.04, 7.15], [-4.8, 2.74, 7.12], [-0.3, 0.12, 7.14], [-0.3, 2.74, 7.14], [-2.57, 4.03, 7.16], [-1.39, 4.68, 9.39], [3.11, 2.1, 9.38], [3.09, 4.64, 9.4], [0.87, 5.99, 9.3], [0.87, 0.8, 9.36], [-1.43, 2.04, 9.42], [-0.41, 2.36, 12.24], [4.74, 2.66, 12.31], [-5.02, 3.08, 12.29], [-0.25, 0.09, 11.41], [0.91, 5.26, 13.92], [1.47, 2.26, 13.92], [3.8, 4.24, 13.95], [-1.37, 2.52, 15.31], [-1.75, 5.55, 15.32], [-4.2, 3.7, 15.3], [1.04, 5.33, 16.76], [1.39, 2.28, 16.76], [3.86, 4.11, 16.78], [-1.35, 2.47, 18.18], [-1.68, 5.52, 18.18], [-4.17, 3.71, 18.16], [1.09, 5.31, 19.64], [1.43, 2.27, 19.62], [3.9, 4.08, 19.63], [-1.3, 2.46, 21.04], [-1.65, 5.51, 21.03], [-4.12, 3.69, 21.01], [-2.52, 3.98, 11.86]], "top_of_the_easiest_route_A": [[5.3, 3.44, 0.5], [-3.77, 3.5, 0.37], [0.75, 3.45, 0.59], [2.17, 3.88, 22.61], [-4.62, 2.76, 22.4], [-0.24, 2.46, 22.42], [4.63, 2.5, 22.41], [-2.33, 3.89, 23.9], [-2.3, 1.15, 23.78], [0.05, 5.4, 23.95], [2.05, 1.28, 23.81], [0.76, 0.9, 0.51], [-2.58, 1.0, 25.52], [-1.41, 4.76, 0.24], [1.74, 1.27, 25.55], [3.09, 4.74, 0.55], [0.94, 5.97, 0.06], [1.09, 5.27, 22.54], [1.5, 2.25, 22.48], [3.91, 4.12, 22.48], [-1.15, 2.48, 23.9], [-1.73, 5.63, 23.9], [-4.08, 3.58, 23.82], [-0.4, 5.46, 2.69], [-2.66, 1.56, 2.72], [1.87, 1.54, 2.71], [0.71, 3.55, 4.94], [5.22, 3.56, 4.92], [-3.8, 3.56, 4.92], [1.82, 1.63, 7.15], [-0.45, 5.57, 7.15], [-2.7, 1.65, 7.16], [-3.84, 3.63, 9.42], [0.66, 3.68, 9.32], [5.19, 3.64, 9.34], [-2.89, 1.58, 11.75], [1.84, 1.8, 11.48], [-0.67, 5.74, 11.88], [2.24, 3.7, 13.98], [-4.48, 2.51, 13.88], [-0.18, 2.1, 14.04], [4.98, 2.49, 13.81], [-2.26, 3.77, 15.16], [-2.32, 0.92, 15.33], [0.18, 5.14, 15.35], [2.07, 1.2, 15.34], [2.22, 3.74, 16.76], [-4.54, 2.7, 16.73], [-0.26, 2.31, 16.76], [-2.06, 6.26, 16.69], [-2.31, 3.79, 18.14], [-2.29, 0.91, 18.16], [0.17, 5.24, 18.19], [1.98, 1.28, 18.19], [2.19, 3.82, 19.64], [-4.59, 2.77, 19.6], [-0.28, 2.37, 19.6], [4.7, 2.39, 19.57], [-2.33, 3.85, 21.07], [-2.32, 0.99, 21.01], [0.13, 5.28, 21.07], [1.97, 1.35, 21.04], [-4.91, 2.87, 2.63], [-0.41, 0.24, 2.64], [-0.42, 2.85, 2.69], [-2.67, 4.16, 2.56], [4.12, 2.84, 2.64], [1.86, 4.16, 2.69], [2.98, 4.88, 4.9], [0.69, 6.16, 4.9], [0.72, 0.95, 4.88], [-1.55, 2.25, 4.93], [-1.55, 4.87, 4.88], [2.97, 2.25, 4.91], [4.1, 2.96, 7.16], [1.82, 4.26, 7.15], [-4.95, 2.95, 7.17], [-0.44, 0.34, 7.15], [-0.45, 2.94, 7.19], [-2.72, 4.24, 7.18], [-1.57, 4.95, 9.45], [2.92, 2.37, 9.31], [2.93, 4.95, 9.45], [0.6, 6.26, 9.45], [0.66, 1.04, 9.41], [-1.59, 2.29, 9.6], [-2.65, 4.27, 11.6], [3.99, 2.99, 11.42], [0.17, 3.61, 11.68], [-0.62, 1.51, 12.47], [1.13, 5.07, 13.91], [1.59, 2.08, 13.93], [4.03, 3.96, 13.86], [-1.27, 2.31, 15.34], [-1.54, 5.42, 15.22], [-3.99, 3.51, 15.26], [1.19, 5.18, 16.77], [1.51, 2.12, 16.75], [3.97, 3.94, 16.74], [-1.26, 2.36, 18.17], [-1.59, 5.41, 18.14], [-4.07, 3.59, 18.16], [1.14, 5.24, 19.64], [1.48, 2.19, 19.61], [3.96, 4.01, 19.6], [-1.28, 2.42, 21.03], [-1.63, 5.48, 21.03], [-4.1, 3.66, 21.01], [-5.17, 3.22, 12.02]]}, "notes_on_the_results": {"doubts": ["For Sb in place of Si, with one Si vacancy, at the interface: in this narrow cell it can travel through its periodic image, by a closed row of displaced atoms or by leaving a part of itself behind, which is no lone defect's route. Such forms, and the hops whose proposed paths do so, were set aside. ", "For Sb in place of Si, with one Si vacancy, at the interface: at its highest point in either direction the two sides have sheared by 0.4 Å, which one defect couldn't do to a wide interface, so that barrier may depend on the cell's width."]}, "run_times": ["search for forms and paths on the learned potential PET-MAD, 2 runs (109 atoms): 1,213 to 1,935 s each on 16 vCPUs (AMD EPYC, Intel Xeon).", "force constants on the learned potential PET-MAD, from which DFT's optimiser starts, 18 runs (109 atoms): 26 to 305 s each on 8 vCPUs (AMD EPYC, Intel Xeon).", "r²SCAN relaxations of forms, paths and saddles in the DFT code, 25 runs (109 atoms): 14 to 252 s each on one H100.", "search for forms and paths on the learned potential PET-MAD, 25 runs (80 to 109 atoms): 2 to 1,327 s each on 8 vCPUs (AMD EPYC, Intel Xeon).", "r²SCAN single point, with a search for lower electronic states, in the DFT code, 16 runs (80 to 110 atoms): 231 to 859 s each on 8 vCPUs (AMD EPYC, AMD EPYC 9755).", "r²SCAN single point, with a search for lower electronic states, in the DFT code, in which at least one calculation stopped for want of memory (109 atoms): 988 s on 8 vCPUs (AMD EPYC 9755).", "r²SCAN single point, with a search for lower electronic states, in the DFT code, 3 runs (109 to 432 atoms): 39 to 69 s each on one H100.", "PBEsol stresses of the perfect crystal, for its lattice, in the DFT code (3 atoms): 20 s on 16 vCPUs (AMD EPYC).", "PBEsol single point, with a search for lower electronic states, in the DFT code, 8 runs (80 to 110 atoms): 78 to 334 s each on 8 vCPUs (AMD EPYC, AMD EPYC 9755).", "RPBE stresses of the perfect crystal, for its lattice, in the DFT code (3 atoms): 19 s on 16 vCPUs (AMD EPYC).", "RPBE single point, with a search for lower electronic states, in the DFT code, 8 runs (80 to 110 atoms): 99 to 407 s each on 8 vCPUs (AMD EPYC, AMD EPYC 9755).", "r²SCAN relaxations of forms, paths and saddles in the DFT code, 5 runs (80 atoms): 200 to 410 s each on 8 vCPUs (AMD EPYC, AMD EPYC 9755).", "r²SCAN relaxation (80 atoms): 69 s on 8 vCPUs (AMD EPYC 9755).", "rev-vdW-DF2 stresses of the perfect crystal, for its lattice, in the DFT code (3 atoms): 36 s on 16 vCPUs (Intel Xeon).", "rev-vdW-DF2 single point, with a search for lower electronic states, in the DFT code, 2 runs (80 to 81 atoms): 112 to 171 s each on 8 vCPUs (AMD EPYC, AMD EPYC 9755).", "r²SCAN relaxation (431 atoms): 15 s on one H100.", "PBEsol single point, with a search for lower electronic states, in the DFT code, 2 runs (431 to 432 atoms): 27 to 35 s each on one H100.", "RPBE single point, with a search for lower electronic states, in the DFT code, 2 runs (431 to 432 atoms): 29 to 32 s each on one H100.", "rev-vdW-DF2 single point, with a search for lower electronic states, in the DFT code, 2 runs (431 to 432 atoms): 26 to 34 s each on one H100."]}